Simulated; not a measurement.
{"formula": "LuP3O9", "space_group": "Cc", "property": "orbital make-up of the electronic states", "method": {"name": "r²SCAN, with Löwdin's projections of the states", "program": "our DFT code", "known_error": "In our tests on 61 crystals, our DFT code and VASP agreed within 0.05 eV on a centre and 1 point on a share nine times in ten, but another choice of orbitals often changes a share by 10 to 60% of itself, and typically moves a centre by 0.1 eV, or by 0.3 for an early metal's d and 0.7 for a metal's p."}, "notes": ["Our DFT code projects the states on free atoms' orbitals, made orthogonal by Löwdin's method, and our own script averages over energy, so counts and shares are approximate.", "A shell's centre is the mean energy of the middle 80% of its filled states, over all its element's atoms, and its marks are the means around their 10% and 90% points. Its count includes its share of the bonds, so a formally empty shell has one too.", "Energies are from the valence-band top, and states are counted down to −12 eV. A shell may have gaps between its marks, so its centre is a mean and needn't be a level. Weight in a distant band can pull a mark far out, and the centre too.", "The shares of the highest filled and the lowest empty state are means over any states that are degenerate with them. Those within 0.3 eV can differ, since a flatter band nearby can outweigh that state.", "The d shell of Lu is wide enough to take in part of the neighbours' states, so its weight in the filled states can be too high.", "r²SCAN puts Lu's filled 4f levels too high, so their centre is too shallow, and their share of the highest filled states can be too high.", "These states are calculated without spin–orbit coupling, which would split Lu 4f.", "The remaining notes are on the crystal's structure and ground state.", "The gap in r²SCAN is typically 20 to 30% too narrow, by our tests."], "caution": "Some of these results are doubtful; see the notes after them.", "values": {"filled_shells": {"Lu 5d": {"electrons_per_atom": 1.1, "centre_eV": -3.42, "lower_mark_eV": -5.9, "upper_mark_eV": -1.0}, "Lu 4f": {"electrons_per_atom": 14.0, "centre_eV": -1.11, "lower_mark_eV": -1.5, "upper_mark_eV": -0.7}, "P 3p": {"electrons_per_atom": 1.1, "centre_eV": -5.7, "lower_mark_eV": -10.2, "upper_mark_eV": -1.9}, "O 2p": {"electrons_per_atom": 5.0, "centre_eV": -2.81, "lower_mark_eV": -7.1, "upper_mark_eV": -0.4}}, "shares_within_0.3_eV_of_the_valence_band_top_percent": {"O 2p": 87, "Lu 4f": 10, "P 3p": 1, "the rest": 2}, "shares_within_0.3_eV_of_the_conduction_band_bottom_percent": {"O 2p": 4, "P 3p": 1, "Lu 5d": 1, "the rest": 95}, "shares_of_the_highest_filled_state_percent": {"O 2p": 87, "Lu 4f": 11, "the rest": 1}, "shares_of_the_lowest_empty_state_percent": {"O 2p": 2, "Lu 5d": 1, "the rest": 97}}, "structure": {"cell": {"a": 14.032, "b": 6.687, "c": 9.972, "beta": 127.51}, "sites": [["Lu", "4a", 0, 0.2338, 0], ["P", "4a", 0.1499, 0.4129, 0.8336], ["P", "4a", 0.2574, 0.0778, 0.773], ["P", "4a", 0.3497, 0.3951, 0.6651], ["O", "4a", 0.0626, 0.3226, 0.8542], ["O", "4a", 0.1024, 0.4863, 0.1709], ["O", "4a", 0.1359, -0.0075, 0.1275], ["O", "4a", 0.2291, 0.4289, 0.4798], ["O", "4a", 0.2476, 0.2489, 0.876], ["O", "4a", 0.3213, 0.1828, 0.7037], ["O", "4a", 0.3441, 0.0718, 0.3988], ["O", "4a", 0.3633, 0.4531, 0.285], ["O", "4a", 0.4524, 0.3716, 0.6594]], "relaxed_in": "r²SCAN", "starting_structure": "a calculated one from the Materials Project"}, "ground_state": {"method": "r²SCAN", "program": "our DFT code", "energy_above_hull_meV_per_atom": 11, "magnetic_order": "none"}, "notes_on_the_results": {"notes": ["What a shell has below the lowest energy that is counted, as in the 2s bands of N, O and F, is left out, so its count can be short. That limit may run through a band here, so the marks and centres of P 3p may depend on it.", "The rest of the states lies in shells that aren't named, such as most elements' outer s, or in no orbital, as between the atoms. At the conduction-band bottom it is so large that the named shells are a poor description. Most metals' empty p shells aren't projected on, so their neighbours' counts and shares take in part of that weight.", "The remaining notes are on the crystal's structure and ground state.", "The crystal lies 11 meV per atom above another structure of this formula, one from the Materials Project in space group P2_1/m."]}, "run_times": {"this_property": ["Our DFT code, r²SCAN single point with density of states (26 atoms, 5×5×5 k-mesh, 10×10×10 k-mesh for the density of states): 3.1 min on 16 vCPUs (AMD EPYC)."]}}